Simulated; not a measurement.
{"formula": "NiTi3S6", "space_group": "P-31c", "property": "magnetic moments under pressure", "method": {"name": "r²SCAN, from cells of slightly less and more volume with the shape and atoms relaxed, at 0 K", "program": "dft", "known_error": "In our tests of r²SCAN on three strongly magnetic metals, the net moment's fall with pressure was within 12% of the measured one in two of them, but three times too small in YFe₂, and in 29 crystals whose d ln m/d ln V was 1 or more, another meta-GGA found no magnetic order in half, and typically differed by a factor of two in the rest."}, "notes": ["The remaining notes are on the crystal's structure and ground state.", "Without a U, r²SCAN can turn an insulating sulfide or selenide with moments into a metal, as r²SCAN did GaV₄S₈ in our tests, though most such metals had no gap in HSE06 either.", "r²SCAN can give a metal moments that are too large, or that the real one lacks, and can choose the wrong order."], "values": {"log_moment_slope_with_log_volume": 4.09, "hydrostatic_bulk_modulus_GPa": 68.0}, "structure": {"cell": {"a": 5.899, "c": 11.382}, "sites": [["Ni", "2c", "1/3", "2/3", 0.25], ["Ti", "2b", 0, 0, 0], ["Ti", "4f", "1/3", "2/3", 0.5069], ["S", "12i", 0.0063, 0.337, 0.1262]], "relaxed_in": "r²SCAN", "starting_structure": "a calculated one from the Materials Project"}, "ground_state": {"method": "r²SCAN", "program": "dft", "energy_above_hull_meV_per_atom": 0, "magnetic_order": "ferrimagnetic"}, "notes_on_the_results": {"notes": ["With 2% less and more volume (steps of 0.02 in ln V), and the shape and atoms relaxed, in the same magnetic order, the pressure changes by +1.45 and −1.27 GPa, which is a bulk modulus of 68.0 GPa. Each 1% of volume changes a by 0.29% and c by 0.42%.", "The integral of the spin density's size, which is 0.23 μB per atom, changes by −7.67% when squeezed and by +8.69% when stretched, so d ln m/d ln V is 4.09. The net moment changes by +0.038 and −0.065 μB per formula unit."]}, "run_times": {"this_property": ["r²SCAN relaxation in a fixed cell, 5 runs (20 atoms, 324 k-points, spin-polarised): from 27 s (1 step) to 61 s (4 steps) on 16 vCPUs (AMD EPYC), summing to 3.6 min."]}}